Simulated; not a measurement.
{"series": "Core levels after a step on α-cristobalite SiO₂(101) with 4.9 single silanols per nm²: first a precursor of Si binds at O–H and loses Cl as HCl; and in this step NH₃ replaces the grafted group's Cl with NH₂, releasing HCl", "what_changes": "the rest of the precursor", "about": "These values are gathered from the members' own records, and the series may have further members that aren't given here. A pair of members is compared in the methods that have both. The methods disagree on it if two put it in opposite orders, each by more than any stated margin, and it's otherwise too close to tell if one is within that margin. Signs are counted likewise. A percentage is null where the mean size is within the margin. Agreement between methods doesn't show that they're right.", "quantities": [{"quantity": "Si 2p3/2 binding energy from the clean face's vacuum level, in eV", "methods_and_checks": ["Plane-wave PAW DFT in VASP 6.6.1, as the difference of total energies with and without a core hole, corrected on a surface for the hole's periodic images. Each functional takes the same structure, which r²SCAN+rVV10 in our DFT code relaxed, mostly from a learned potential's proposal. Each element's binding energies are tied to one measured line, so the functionals' agreement on their size shows little, and it's their changes between members that test them. The runs have a frozen core, and on our test molecules r²SCAN's 2p shifts of Al, Si, P and S were on average 6 to 7% larger than all-electron PySCF's, by up to 0.6 eV, and some metals' were off by as large a share or more. A small shift whose initial- and final-state parts nearly cancel can be off by a larger one. A member with unlike atoms of an element gives the sort that its note names. Unless the quantity names an element, that atom can be of another element from one member to the next, as the one that binds comes first. Outside metals each face has its own zero, its vacuum level, so a change of binding energy between faces includes that of their potentials, and spectra wouldn't show it as it stands. Members can differ in their site and coverage, and their own records have the known errors."], "members": [{"member": "SiCl₄", "note": "2p3/2 of Si in Cl2H2NSi, bonded to N and 2 Cl, and to O of the surface; its sort is unchecked against measurements", "r²SCAN": 108.98, "HSE06": 109.04, "PBEsol": 108.76}, {"member": "SiHCl₃", "note": "2p3/2 of Si in ClH3NSi, bonded to H, N and Cl, and to O of the surface; its sort is unchecked against measurements", "r²SCAN": 108.45, "HSE06": 108.5, "PBEsol": 108.29}, {"member": "Si₂Cl₆", "note": "2p3/2 of Si in Cl4H2NSi2, bonded to N, Cl and Si, and to O of the surface; its sort is unchecked against measurements", "r²SCAN": 108.17, "HSE06": 108.26, "PBEsol": 108.03}], "agreement": {"margin": 0.1, "all methods": {"on_each_member's_sign": {"agree": 3, "disagree": 0}, "on_each_pair's_order": {"agree": 3, "disagree": 0}}, "HSE06 against r²SCAN": {"on_each_member's_sign": {"agree": 3, "disagree": 0}, "on_each_pair's_order": {"agree": 3, "disagree": 0}, "mean_difference": 0.0667, "mean_absolute_difference_as_percent_of_the_mean_size": 0.1, "mean_absolute_difference_in_changes_between_members_as_percent_of_their_mean_size": 4.9}, "PBEsol against r²SCAN": {"on_each_member's_sign": {"agree": 3, "disagree": 0}, "on_each_pair's_order": {"agree": 3, "disagree": 0}, "mean_difference": -0.173, "mean_absolute_difference_as_percent_of_the_mean_size": 0.2, "mean_absolute_difference_in_changes_between_members_as_percent_of_their_mean_size": 9.9}}}, {"quantity": "Cl 2p3/2 binding energy from the clean face's vacuum level, in eV", "methods_and_checks": ["Plane-wave PAW DFT in VASP 6.6.1, as the difference of total energies with and without a core hole, corrected on a surface for the hole's periodic images. Each functional takes the same structure, which r²SCAN+rVV10 in our DFT code relaxed, mostly from a learned potential's proposal. Each element's binding energies are tied to one measured line, so the functionals' agreement on their size shows little, and it's their changes between members that test them. The runs have a frozen core, and on our test molecules r²SCAN's 2p shifts of Al, Si, P and S were on average 6 to 7% larger than all-electron PySCF's, by up to 0.6 eV, and some metals' were off by as large a share or more. A small shift whose initial- and final-state parts nearly cancel can be off by a larger one. A member with unlike atoms of an element gives the sort that its note names. Unless the quantity names an element, that atom can be of another element from one member to the next, as the one that binds comes first. Outside metals each face has its own zero, its vacuum level, so a change of binding energy between faces includes that of their potentials, and spectra wouldn't show it as it stands. Members can differ in their site and coverage, and their own records have the known errors."], "members": [{"member": "SiCl₄", "note": "2p3/2 of Cl in Cl2H2NSi, bonded to Si; its sort is unchecked against measurements", "r²SCAN": 205.85, "HSE06": 205.86, "PBEsol": 205.8}, {"member": "SiHCl₃", "note": "2p3/2 of Cl in ClH3NSi, bonded to Si; its sort is unchecked against measurements", "r²SCAN": 206.0, "HSE06": 206.0, "PBEsol": 205.97}, {"member": "Si₂Cl₆", "note": "2p3/2 of Cl in Cl4H2NSi2, bonded to Si; the mean of 1 at 205.72 and 3 at 206.13 in r²SCAN; its sort is unchecked against measurements", "r²SCAN": 206.03, "HSE06": 206.04, "PBEsol": 205.97}], "agreement": {"margin": 0.1, "all methods": {"on_each_member's_sign": {"agree": 3, "disagree": 0}, "on_each_pair's_order": {"agree": 2, "disagree": 0, "too_close_to_tell": 1}}, "HSE06 against r²SCAN": {"on_each_member's_sign": {"agree": 3, "disagree": 0}, "on_each_pair's_order": {"agree": 2, "disagree": 0, "too_close_to_tell": 1}, "mean_difference": 0.00667, "mean_absolute_difference_as_percent_of_the_mean_size": 0.0, "mean_absolute_difference_in_changes_between_members_as_percent_of_their_mean_size": 5.6}, "PBEsol against r²SCAN": {"on_each_member's_sign": {"agree": 3, "disagree": 0}, "on_each_pair's_order": {"agree": 2, "disagree": 0, "too_close_to_tell": 1}, "mean_difference": -0.0467, "mean_absolute_difference_as_percent_of_the_mean_size": 0.0, "mean_absolute_difference_in_changes_between_members_as_percent_of_their_mean_size": 16.7}}}, {"quantity": "N 1s binding energy from the clean face's vacuum level, in eV", "methods_and_checks": ["Plane-wave PAW DFT in VASP 6.6.1, as the difference of total energies with and without a core hole, corrected on a surface for the hole's periodic images. Each functional takes the same structure, which r²SCAN+rVV10 in our DFT code relaxed, mostly from a learned potential's proposal. Each element's binding energies are tied to one measured line, so the functionals' agreement on their size shows little, and it's their changes between members that test them. The runs have a frozen core, and on our test molecules r²SCAN's 2p shifts of Al, Si, P and S were on average 6 to 7% larger than all-electron PySCF's, by up to 0.6 eV, and some metals' were off by as large a share or more. A small shift whose initial- and final-state parts nearly cancel can be off by a larger one. A member with unlike atoms of an element gives the sort that its note names. Unless the quantity names an element, that atom can be of another element from one member to the next, as the one that binds comes first. Outside metals each face has its own zero, its vacuum level, so a change of binding energy between faces includes that of their potentials, and spectra wouldn't show it as it stands. Members can differ in their site and coverage, and their own records have the known errors."], "members": [{"member": "SiCl₄", "note": "1s of N in Cl2H2NSi, bonded to 2 H and Si; its sort is unchecked against measurements", "r²SCAN": 405.02, "HSE06": 405.07, "PBEsol": 405.03}, {"member": "SiHCl₃", "note": "1s of N in ClH3NSi, bonded to 2 H and Si; its sort is unchecked against measurements", "r²SCAN": 404.98, "HSE06": 405.0, "PBEsol": 404.99}, {"member": "Si₂Cl₆", "note": "1s of N in Cl4H2NSi2, bonded to 2 H and Si; its sort is unchecked against measurements", "r²SCAN": 404.92, "HSE06": 404.95, "PBEsol": 404.91}], "agreement": {"margin": 0.1, "all methods": {"on_each_member's_sign": {"agree": 3, "disagree": 0}, "on_each_pair's_order": {"agree": 0, "disagree": 0, "too_close_to_tell": 3}}, "HSE06 against r²SCAN": {"on_each_member's_sign": {"agree": 3, "disagree": 0}, "on_each_pair's_order": {"agree": 0, "disagree": 0, "too_close_to_tell": 3}, "mean_difference": 0.0333, "mean_absolute_difference_as_percent_of_the_mean_size": 0.0, "mean_absolute_difference_in_changes_between_members_as_percent_of_their_mean_size": null}, "PBEsol against r²SCAN": {"on_each_member's_sign": {"agree": 3, "disagree": 0}, "on_each_pair's_order": {"agree": 0, "disagree": 0, "too_close_to_tell": 3}, "mean_difference": 0.00333, "mean_absolute_difference_as_percent_of_the_mean_size": 0.0, "mean_absolute_difference_in_changes_between_members_as_percent_of_their_mean_size": null}}}, {"quantity": "shift from the substrate's own line, of a surface atom that the species has changed, in eV", "methods_and_checks": ["Plane-wave PAW DFT in VASP 6.6.1, as the difference of total energies with and without a core hole, corrected on a surface for the hole's periodic images. Each functional takes the same structure, which r²SCAN+rVV10 in our DFT code relaxed, mostly from a learned potential's proposal. Each element's binding energies are tied to one measured line, so the functionals' agreement on their size shows little, and it's their changes between members that test them. The runs have a frozen core, and on our test molecules r²SCAN's 2p shifts of Al, Si, P and S were on average 6 to 7% larger than all-electron PySCF's, by up to 0.6 eV, and some metals' were off by as large a share or more. A small shift whose initial- and final-state parts nearly cancel can be off by a larger one. A member with unlike atoms of an element gives the sort that its note names. Unless the quantity names an element, that atom can be of another element from one member to the next, as the one that binds comes first. Outside metals each face has its own zero, its vacuum level, so a change of binding energy between faces includes that of their potentials, and spectra wouldn't show it as it stands. Members can differ in their site and coverage, and their own records have the known errors."], "members": [{"member": "SiCl₄", "note": "1s of surface O bonded to Si, and to Si of the species; its sort is unchecked against measurements", "r²SCAN": 0.28, "HSE06": 0.25, "PBEsol": 0.27}, {"member": "SiHCl₃", "note": "1s of surface O bonded to Si, and to Si of the species; its sort is unchecked against measurements", "r²SCAN": 0.28, "HSE06": 0.26, "PBEsol": 0.31}, {"member": "Si₂Cl₆", "note": "1s of surface O bonded to Si, and to Si of the species; its sort is unchecked against measurements", "r²SCAN": 0.11, "HSE06": 0.1, "PBEsol": 0.13}], "agreement": {"margin": 0.1, "all methods": {"on_each_member's_sign": {"agree": 2, "disagree": 0, "too_close_to_tell": 1}, "on_each_pair's_order": {"agree": 2, "disagree": 0, "too_close_to_tell": 1}}, "HSE06 against r²SCAN": {"on_each_member's_sign": {"agree": 2, "disagree": 0, "too_close_to_tell": 1}, "on_each_pair's_order": {"agree": 2, "disagree": 0, "too_close_to_tell": 1}, "mean_difference": -0.02, "mean_absolute_difference_as_percent_of_the_mean_size": 9.0, "mean_absolute_difference_in_changes_between_members_as_percent_of_their_mean_size": 11.8}, "PBEsol against r²SCAN": {"on_each_member's_sign": {"agree": 3, "disagree": 0}, "on_each_pair's_order": {"agree": 2, "disagree": 0, "too_close_to_tell": 1}, "mean_difference": 0.0133, "mean_absolute_difference_as_percent_of_the_mean_size": 9.0, "mean_absolute_difference_in_changes_between_members_as_percent_of_their_mean_size": 23.5}}}]}